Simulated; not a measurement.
{"series": "Fluorite oxides with 2 Si on cation sites, in a cell of 32 formula units, as a (001) film at -3% strain", "what_changes": "the host", "about": "These values are gathered from the members' own records, and the series may have further members that aren't given here. A pair of members is compared in the methods that have both. The methods disagree on it if two put it in opposite orders, each by more than any stated margin, and it's otherwise too close to tell if one is within that margin. Signs are counted likewise. A percentage is null where the mean size is within the margin. Agreement between methods doesn't show that they're right.", "quantities": [{"quantity": "the monoclinic (P2₁/c) phase's energy over that of the polar phase in the film's named orientation, in meV per formula unit", "methods_and_checks": ["DFT, from structures that the learned potential PET-MAD proposed. Each semilocal functional has its own relaxations, and any other method is a single point on those of r²SCAN+rVV10. A film is a bulk cell, strained from its own composition's stress-free polar phase. This phase takes its lowest orientation on that plane in r²SCAN+rVV10, while the polar one that it's set against isn't turned. The other methods mostly keep that orientation, which needn't be their lowest. The nearest checks against measurements follow, for r²SCAN+rVV10. The tetragonal phase's energy over the monoclinic's at 0 K, against the heats of that change in hot HfO2 and ZrO2: 28% too high on 2 values (mark 30%); the change is 98% off. This missed our marks. Whether the dopants with which one lab found a high remanent polarisation (Y, La, Sr, Ba, Nd, Sm and Er) favour polar over monoclinic HfO2, at 6.25%, more than those with a low one (Al, Ga, In, Mg, Co and Ni): 42 of 42 pairs go the right way. This met our marks. The order within either group wasn't tested. Which way HfO2's phases move with more Y, Sr, Ba, Mg or Ce, against experiment: 5 of 6 go the right way. This met our marks. The wrong one is Mg's."], "members": [{"member": "Hf0.5Zr0.5O2", "note": "Its own record lists a doubt. The cell that is listed as the monoclinic phase is strongly distorted, and lies 37% of the way to the tetragonal phase.", "r²SCAN": -44.2, "PBEsol": -39.3, "LDA": -28.6, "HSE06": -60.4}, {"member": "HfO2", "r²SCAN+rVV10": -35.8, "r²SCAN": -48.2, "PBEsol": -55.3, "LDA": -49.7, "HSE06": -58.1}, {"member": "ZrO2", "r²SCAN+rVV10": -26.8, "r²SCAN": -41.4, "PBEsol": -46.5, "LDA": -37.0, "HSE06": -55.0}]}, {"quantity": "the tetragonal (P4₂/nmc) phase's energy over that of the polar phase in the film's named orientation, in meV per formula unit", "methods_and_checks": ["DFT, from structures that the learned potential PET-MAD proposed. Each semilocal functional has its own relaxations, and any other method is a single point on those of r²SCAN+rVV10. A film is a bulk cell, strained from its own composition's stress-free polar phase. This phase takes its lowest orientation on that plane in r²SCAN+rVV10, while the polar one that it's set against isn't turned. The other methods mostly keep that orientation, which needn't be their lowest. The nearest checks against measurements follow, for r²SCAN+rVV10. The tetragonal phase's energy over the monoclinic's at 0 K, against the heats of that change in hot HfO2 and ZrO2: 28% too high on 2 values (mark 30%); the change is 98% off. This missed our marks. Whether the dopants with which one lab found a high remanent polarisation (Y, La, Sr, Ba, Nd, Sm and Er) favour polar over monoclinic HfO2, at 6.25%, more than those with a low one (Al, Ga, In, Mg, Co and Ni): 42 of 42 pairs go the right way. This met our marks. The order within either group wasn't tested. Which way HfO2's phases move with more Y, Sr, Ba, Mg or Ce, against experiment: 5 of 6 go the right way. This met our marks. The wrong one is Mg's."], "members": [{"member": "Hf0.5Zr0.5O2", "note": "Its own record lists a doubt. The cell that is listed as tetragonal is so only on average. It has distorted with the cell's own period, and only 47% of the Hf and Zr that could have eight bonds keep them. An undistorted tetragonal phase would lie higher.", "r²SCAN+rVV10": -51.7, "r²SCAN": -51.3, "PBEsol": -48.2, "LDA": -55.3, "HSE06": -59.8}, {"member": "HfO2", "note": "Its own record lists a doubt. The cell that is listed as tetragonal is so only on average. It has distorted with the cell's own period, and only 47% of the Hf and Zr that could have eight bonds keep them. An undistorted tetragonal phase would lie higher.", "r²SCAN+rVV10": -41.5, "r²SCAN": -42.3, "PBEsol": -39.6, "LDA": -43.6, "HSE06": -56.0}, {"member": "ZrO2", "note": "Its own record lists a doubt. The cell that is listed as tetragonal is so only on average. It has distorted with the cell's own period, and only 60% of the Hf and Zr that could have eight bonds keep them. An undistorted tetragonal phase would lie higher.", "r²SCAN+rVV10": -68.9, "r²SCAN": -67.5, "PBEsol": -62.5, "LDA": -73.5, "HSE06": -69.9}], "agreement": {"margin": 2.0, "all methods": {"on_each_member's_sign": {"agree": 3, "disagree": 0}, "on_each_pair's_order": {"agree": 3, "disagree": 0}}, "r²SCAN against r²SCAN+rVV10": {"on_each_member's_sign": {"agree": 3, "disagree": 0}, "on_each_pair's_order": {"agree": 3, "disagree": 0}, "mean_difference": 0.333, "mean_absolute_difference_as_percent_of_the_mean_size": 1.6, "mean_absolute_difference_in_changes_between_members_as_percent_of_their_mean_size": 8.0}, "PBEsol against r²SCAN+rVV10": {"on_each_member's_sign": {"agree": 3, "disagree": 0}, "on_each_pair's_order": {"agree": 3, "disagree": 0}, "mean_difference": 3.93, "mean_absolute_difference_as_percent_of_the_mean_size": 7.3, "mean_absolute_difference_in_changes_between_members_as_percent_of_their_mean_size": 16.4}, "LDA against r²SCAN+rVV10": {"on_each_member's_sign": {"agree": 3, "disagree": 0}, "on_each_pair's_order": {"agree": 3, "disagree": 0}, "mean_difference": -3.43, "mean_absolute_difference_as_percent_of_the_mean_size": 6.4, "mean_absolute_difference_in_changes_between_members_as_percent_of_their_mean_size": 9.1}, "HSE06 against r²SCAN+rVV10": {"on_each_member's_sign": {"agree": 3, "disagree": 0}, "on_each_pair's_order": {"agree": 3, "disagree": 0}, "mean_difference": -7.87, "mean_absolute_difference_as_percent_of_the_mean_size": 14.6, "mean_absolute_difference_in_changes_between_members_as_percent_of_their_mean_size": 49.3}}}, {"quantity": "the best-oriented polar phase's energy over that of the polar phase in the film's named orientation, in meV per formula unit", "methods_and_checks": ["DFT, from structures that the learned potential PET-MAD proposed. Each semilocal functional has its own relaxations, and any other method is a single point on those of r²SCAN+rVV10. A film is a bulk cell, strained from its own composition's stress-free polar phase. This phase takes its lowest orientation on that plane in r²SCAN+rVV10, while the polar one that it's set against isn't turned. The other methods mostly keep that orientation, which needn't be their lowest. The nearest checks against measurements follow, for r²SCAN+rVV10. The tetragonal phase's energy over the monoclinic's at 0 K, against the heats of that change in hot HfO2 and ZrO2: 28% too high on 2 values (mark 30%); the change is 98% off. This missed our marks. Whether the dopants with which one lab found a high remanent polarisation (Y, La, Sr, Ba, Nd, Sm and Er) favour polar over monoclinic HfO2, at 6.25%, more than those with a low one (Al, Ga, In, Mg, Co and Ni): 42 of 42 pairs go the right way. This met our marks. The order within either group wasn't tested. Which way HfO2's phases move with more Y, Sr, Ba, Mg or Ce, against experiment: 5 of 6 go the right way. This met our marks. The wrong one is Mg's."], "members": [{"member": "Hf0.5Zr0.5O2", "note": "No value, as the best-oriented polar phase distorted past our own limits for counting it as that phase."}, {"member": "HfO2", "r²SCAN+rVV10": -15.2, "r²SCAN": -8.2, "PBEsol": -21.3, "LDA": -30.2, "HSE06": -27.9}, {"member": "ZrO2", "r²SCAN+rVV10": -31.3, "r²SCAN": -32.6, "PBEsol": -31.5, "LDA": -34.6, "HSE06": -37.5}], "agreement": {"margin": 2.0, "all methods": {"on_each_member's_sign": {"agree": 2, "disagree": 0}, "on_each_pair's_order": {"agree": 1, "disagree": 0}}, "r²SCAN against r²SCAN+rVV10": {"on_each_member's_sign": {"agree": 2, "disagree": 0}, "on_each_pair's_order": {"agree": 1, "disagree": 0}, "mean_difference": 2.85, "mean_absolute_difference_as_percent_of_the_mean_size": 17.8, "mean_absolute_difference_in_changes_between_members_as_percent_of_their_mean_size": 51.6}, "PBEsol against r²SCAN+rVV10": {"on_each_member's_sign": {"agree": 2, "disagree": 0}, "on_each_pair's_order": {"agree": 1, "disagree": 0}, "mean_difference": -3.15, "mean_absolute_difference_as_percent_of_the_mean_size": 13.5, "mean_absolute_difference_in_changes_between_members_as_percent_of_their_mean_size": 36.6}, "LDA against r²SCAN+rVV10": {"on_each_member's_sign": {"agree": 2, "disagree": 0}, "on_each_pair's_order": {"agree": 1, "disagree": 0}, "mean_difference": -9.15, "mean_absolute_difference_as_percent_of_the_mean_size": 39.4, "mean_absolute_difference_in_changes_between_members_as_percent_of_their_mean_size": 72.7}, "HSE06 against r²SCAN+rVV10": {"on_each_member's_sign": {"agree": 2, "disagree": 0}, "on_each_pair's_order": {"agree": 1, "disagree": 0}, "mean_difference": -9.45, "mean_absolute_difference_as_percent_of_the_mean_size": 40.6, "mean_absolute_difference_in_changes_between_members_as_percent_of_their_mean_size": 40.4}}}, {"quantity": "the polar phase's gap, in eV", "methods_and_checks": ["DFT, from structures that the learned potential PET-MAD proposed. Each semilocal functional has its own relaxations, and any other method is a single point on those of r²SCAN+rVV10. A film is a bulk cell, strained from its own composition's stress-free polar phase. The gap counts a defect's level. The nearest checks against measurements follow. The HSE06 gap, against a film of Hf0.5Zr0.5O2: 6% too high on 1 value (mark 10%). This met our marks."], "members": [{"member": "Hf0.5Zr0.5O2", "r²SCAN+rVV10": 4.43, "r²SCAN": 4.43, "PBEsol": 3.87, "LDA": 3.87, "HSE06": 5.6}, {"member": "HfO2", "r²SCAN+rVV10": 4.74, "r²SCAN": 4.75, "PBEsol": 4.13, "LDA": 4.1, "HSE06": 5.93}, {"member": "ZrO2", "r²SCAN+rVV10": 4.21, "r²SCAN": 4.2, "PBEsol": 3.66, "LDA": 3.68, "HSE06": 5.35}], "agreement": {"margin": 0.03, "all methods": {"on_each_member's_sign": {"agree": 3, "disagree": 0}, "on_each_pair's_order": {"agree": 3, "disagree": 0}}, "r²SCAN against r²SCAN+rVV10": {"on_each_member's_sign": {"agree": 3, "disagree": 0}, "on_each_pair's_order": {"agree": 3, "disagree": 0}, "mean_difference": 0.0, "mean_absolute_difference_as_percent_of_the_mean_size": 0.1, "mean_absolute_difference_in_changes_between_members_as_percent_of_their_mean_size": 3.8}, "PBEsol against r²SCAN+rVV10": {"on_each_member's_sign": {"agree": 3, "disagree": 0}, "on_each_pair's_order": {"agree": 3, "disagree": 0}, "mean_difference": -0.573, "mean_absolute_difference_as_percent_of_the_mean_size": 12.9, "mean_absolute_difference_in_changes_between_members_as_percent_of_their_mean_size": 11.3}, "LDA against r²SCAN+rVV10": {"on_each_member's_sign": {"agree": 3, "disagree": 0}, "on_each_pair's_order": {"agree": 3, "disagree": 0}, "mean_difference": -0.577, "mean_absolute_difference_as_percent_of_the_mean_size": 12.9, "mean_absolute_difference_in_changes_between_members_as_percent_of_their_mean_size": 20.8}, "HSE06 against r²SCAN+rVV10": {"on_each_member's_sign": {"agree": 3, "disagree": 0}, "on_each_pair's_order": {"agree": 3, "disagree": 0}, "mean_difference": 1.17, "mean_absolute_difference_as_percent_of_the_mean_size": 26.2, "mean_absolute_difference_in_changes_between_members_as_percent_of_their_mean_size": 9.4}}}, {"quantity": "the barrier to uniform reversal by the tetragonal structure, in meV per formula unit", "methods_and_checks": ["DFT, from structures that the learned potential PET-MAD proposed. Each semilocal functional has its own relaxations, and any other method is a single point on those of r²SCAN+rVV10. A film is a bulk cell, strained from its own composition's stress-free polar phase. A barrier is its top over the starting state, so it leaves out the larger climb from any lower structure on the way. Barriers have no measured values. The nearest checks against measurements follow, for r²SCAN+rVV10. The steepest slope of a uniform reversal's energy against its polarisation, on the route where it's least, against the coercive fields along c of (111) HfO2 films with Ce, Y or Zr: 7.7 times as large on 5 values (mark 50%). This missed our marks. Films switch by nuclei and moving walls."], "members": [{"member": "Hf0.5Zr0.5O2", "r²SCAN+rVV10": 87.2, "r²SCAN": 82.5, "PBEsol": 80.4, "LDA": 78.0, "HSE06": 80.6}, {"member": "HfO2", "r²SCAN+rVV10": 101.7, "r²SCAN": 99.5, "PBEsol": 94.5, "LDA": 91.4, "HSE06": 94.0}, {"member": "ZrO2", "r²SCAN+rVV10": 67.2, "r²SCAN": 70.6, "PBEsol": 59.5, "LDA": 51.5, "HSE06": 62.0}], "agreement": {"margin": 2.0, "all methods": {"on_each_member's_sign": {"agree": 3, "disagree": 0}, "on_each_pair's_order": {"agree": 3, "disagree": 0}}, "r²SCAN against r²SCAN+rVV10": {"on_each_member's_sign": {"agree": 3, "disagree": 0}, "on_each_pair's_order": {"agree": 3, "disagree": 0}, "mean_difference": -1.17, "mean_absolute_difference_as_percent_of_the_mean_size": 4.0, "mean_absolute_difference_in_changes_between_members_as_percent_of_their_mean_size": 23.5}, "PBEsol against r²SCAN+rVV10": {"on_each_member's_sign": {"agree": 3, "disagree": 0}, "on_each_pair's_order": {"agree": 3, "disagree": 0}, "mean_difference": -7.23, "mean_absolute_difference_as_percent_of_the_mean_size": 8.5, "mean_absolute_difference_in_changes_between_members_as_percent_of_their_mean_size": 2.6}, "LDA against r²SCAN+rVV10": {"on_each_member's_sign": {"agree": 3, "disagree": 0}, "on_each_pair's_order": {"agree": 3, "disagree": 0}, "mean_difference": -11.7, "mean_absolute_difference_as_percent_of_the_mean_size": 13.7, "mean_absolute_difference_in_changes_between_members_as_percent_of_their_mean_size": 18.8}, "HSE06 against r²SCAN+rVV10": {"on_each_member's_sign": {"agree": 3, "disagree": 0}, "on_each_pair's_order": {"agree": 3, "disagree": 0}, "mean_difference": -6.5, "mean_absolute_difference_as_percent_of_the_mean_size": 7.6, "mean_absolute_difference_in_changes_between_members_as_percent_of_their_mean_size": 7.2}}}, {"quantity": "the barrier to uniform reversal across the cation planes, in meV per formula unit", "methods_and_checks": ["DFT, from structures that the learned potential PET-MAD proposed. Each semilocal functional has its own relaxations, and any other method is a single point on those of r²SCAN+rVV10. A film is a bulk cell, strained from its own composition's stress-free polar phase. A barrier is its top over the starting state, so it leaves out the larger climb from any lower structure on the way. Barriers have no measured values. The nearest checks against measurements follow, for r²SCAN+rVV10. The steepest slope of a uniform reversal's energy against its polarisation, on the route where it's least, against the coercive fields along c of (111) HfO2 films with Ce, Y or Zr: 7.7 times as large on 5 values (mark 50%). This missed our marks. Films switch by nuclei and moving walls."], "members": [{"member": "Hf0.5Zr0.5O2", "r²SCAN+rVV10": 134.8, "r²SCAN": 147.6, "PBEsol": 131.4, "LDA": 123.8, "HSE06": 159.9}, {"member": "HfO2", "r²SCAN+rVV10": 143.3, "r²SCAN": 156.9, "PBEsol": 138.7, "LDA": 131.5, "HSE06": 163.1}, {"member": "ZrO2", "r²SCAN+rVV10": 120.3, "r²SCAN": 133.1, "PBEsol": 118.2, "LDA": 111.8, "HSE06": 150.7}], "agreement": {"margin": 2.0, "all methods": {"on_each_member's_sign": {"agree": 3, "disagree": 0}, "on_each_pair's_order": {"agree": 3, "disagree": 0}}, "r²SCAN against r²SCAN+rVV10": {"on_each_member's_sign": {"agree": 3, "disagree": 0}, "on_each_pair's_order": {"agree": 3, "disagree": 0}, "mean_difference": 13.1, "mean_absolute_difference_as_percent_of_the_mean_size": 9.8, "mean_absolute_difference_in_changes_between_members_as_percent_of_their_mean_size": 3.5}, "PBEsol against r²SCAN+rVV10": {"on_each_member's_sign": {"agree": 3, "disagree": 0}, "on_each_pair's_order": {"agree": 3, "disagree": 0}, "mean_difference": -3.37, "mean_absolute_difference_as_percent_of_the_mean_size": 2.5, "mean_absolute_difference_in_changes_between_members_as_percent_of_their_mean_size": 10.9}, "LDA against r²SCAN+rVV10": {"on_each_member's_sign": {"agree": 3, "disagree": 0}, "on_each_pair's_order": {"agree": 3, "disagree": 0}, "mean_difference": -10.4, "mean_absolute_difference_as_percent_of_the_mean_size": 7.9, "mean_absolute_difference_in_changes_between_members_as_percent_of_their_mean_size": 14.3}, "HSE06 against r²SCAN+rVV10": {"on_each_member's_sign": {"agree": 3, "disagree": 0}, "on_each_pair's_order": {"agree": 3, "disagree": 0}, "mean_difference": 25.1, "mean_absolute_difference_as_percent_of_the_mean_size": 18.9, "mean_absolute_difference_in_changes_between_members_as_percent_of_their_mean_size": 46.1}}}, {"quantity": "the barrier on the lowest free path found, in meV per formula unit", "methods_and_checks": ["DFT, from structures that the learned potential PET-MAD proposed. Each semilocal functional has its own relaxations, and any other method is a single point on those of r²SCAN+rVV10. A film is a bulk cell, strained from its own composition's stress-free polar phase. A barrier is its top over the starting state, so it leaves out the larger climb from any lower structure on the way. On a free path the rows of atoms needn't reverse in step, so its barrier depends on the cell's size. The main method is r²SCAN+rVV10. The other methods have only the saddle that is highest in the main one. Barriers have no measured values. The nearest checks against measurements follow, for r²SCAN+rVV10. The steepest slope of a uniform reversal's energy against its polarisation, on the route where it's least, against the coercive fields along c of (111) HfO2 films with Ce, Y or Zr: 7.7 times as large on 5 values (mark 50%). This missed our marks. Films switch by nuclei and moving walls."], "members": [{"member": "Hf0.5Zr0.5O2", "r²SCAN+rVV10": 23.5, "r²SCAN": 20.1, "PBEsol": 21.8, "LDA": 19.3, "HSE06": 18.6}, {"member": "HfO2", "note": "Its own record lists a doubt. In r²SCAN no saddle was found near the free path's top, so it has no value there.", "r²SCAN+rVV10": 27.5, "PBEsol": 24.4, "LDA": 22.1, "HSE06": 21.3}, {"member": "ZrO2", "note": "Its own record lists a doubt. In LDA no saddle was found near the free path's top, so it has no value there. In PET-MAD the free path passes through a structure 41 meV per formula unit below both polar states. The barrier that is given counts from the start, and the climb out of that structure is larger.", "r²SCAN+rVV10": 16.7, "r²SCAN": 14.2, "PBEsol": 15.5, "HSE06": 11.9}], "agreement": {"margin": 2.0, "all methods": {"on_each_member's_sign": {"agree": 3, "disagree": 0}, "on_each_pair's_order": {"agree": 3, "disagree": 0}}, "PBEsol against r²SCAN+rVV10": {"on_each_member's_sign": {"agree": 3, "disagree": 0}, "on_each_pair's_order": {"agree": 3, "disagree": 0}, "mean_difference": -2.0, "mean_absolute_difference_as_percent_of_the_mean_size": 8.9, "mean_absolute_difference_in_changes_between_members_as_percent_of_their_mean_size": 17.6}, "HSE06 against r²SCAN+rVV10": {"on_each_member's_sign": {"agree": 3, "disagree": 0}, "on_each_pair's_order": {"agree": 3, "disagree": 0}, "mean_difference": -5.3, "mean_absolute_difference_as_percent_of_the_mean_size": 23.5, "mean_absolute_difference_in_changes_between_members_as_percent_of_their_mean_size": 13.0}, "r²SCAN against r²SCAN+rVV10": {"on_each_member's_sign": {"agree": 2, "disagree": 0}, "on_each_pair's_order": {"agree": 1, "disagree": 0}, "mean_difference": -2.95, "mean_absolute_difference_as_percent_of_the_mean_size": 14.7, "mean_absolute_difference_in_changes_between_members_as_percent_of_their_mean_size": 13.2}, "LDA against r²SCAN+rVV10": {"on_each_member's_sign": {"agree": 2, "disagree": 0}, "on_each_pair's_order": {"agree": 1, "disagree": 0}, "mean_difference": -4.8, "mean_absolute_difference_as_percent_of_the_mean_size": 18.8, "mean_absolute_difference_in_changes_between_members_as_percent_of_their_mean_size": 30.0}}}, {"quantity": "the polarisation that reverses by the tetragonal structure, in μC/cm²", "methods_and_checks": ["DFT, from structures that the learned potential PET-MAD proposed. Each semilocal functional has its own relaxations, and any other method is a single point on those of r²SCAN+rVV10. A film is a bulk cell, strained from its own composition's stress-free polar phase. The nearest checks against measurements follow, for r²SCAN+rVV10. The polarisation by the tetragonal route, against spontaneous ones inferred from Y-doped HfO2 films: 12% off on 3 values (mark 20%). This met our marks. That polarisation, against √3 times the remanent one of (111) HfO2 films with Ce, Y or Zr: 2.1 times as large on 5 values (mark 20%); the changes are 46% off; 2 of 2 go the right way. This missed our marks. A remanent value counts only the part of a film that is polar and switches."], "members": [{"member": "Hf0.5Zr0.5O2", "r²SCAN+rVV10": 57.2, "r²SCAN": 55.8, "PBEsol": 57.6, "LDA": 58.7}, {"member": "HfO2", "r²SCAN+rVV10": 57.2, "r²SCAN": 55.7, "PBEsol": 57.4, "LDA": 58.9}, {"member": "ZrO2", "r²SCAN+rVV10": 57.8, "r²SCAN": 56.6, "PBEsol": 58.2, "LDA": 58.6}], "agreement": {"margin": 0.3, "all methods": {"on_each_member's_sign": {"agree": 3, "disagree": 0}, "on_each_pair's_order": {"agree": 0, "disagree": 0, "too_close_to_tell": 3}}, "r²SCAN against r²SCAN+rVV10": {"on_each_member's_sign": {"agree": 3, "disagree": 0}, "on_each_pair's_order": {"agree": 2, "disagree": 0, "too_close_to_tell": 1}, "mean_difference": -1.37, "mean_absolute_difference_as_percent_of_the_mean_size": 2.4, "mean_absolute_difference_in_changes_between_members_as_percent_of_their_mean_size": 50.0}, "PBEsol against r²SCAN+rVV10": {"on_each_member's_sign": {"agree": 3, "disagree": 0}, "on_each_pair's_order": {"agree": 2, "disagree": 0, "too_close_to_tell": 1}, "mean_difference": 0.333, "mean_absolute_difference_as_percent_of_the_mean_size": 0.6, "mean_absolute_difference_in_changes_between_members_as_percent_of_their_mean_size": 33.3}, "LDA against r²SCAN+rVV10": {"on_each_member's_sign": {"agree": 3, "disagree": 0}, "on_each_pair's_order": {"agree": 0, "disagree": 0, "too_close_to_tell": 3}, "mean_difference": 1.33, "mean_absolute_difference_as_percent_of_the_mean_size": 2.3, "mean_absolute_difference_in_changes_between_members_as_percent_of_their_mean_size": 150.0}}}, {"quantity": "the polarisation that reverses across the cation planes, in μC/cm²", "methods_and_checks": ["DFT, from structures that the learned potential PET-MAD proposed. Each semilocal functional has its own relaxations, and any other method is a single point on those of r²SCAN+rVV10. A film is a bulk cell, strained from its own composition's stress-free polar phase. The nearest checks against measurements follow, for r²SCAN+rVV10. The polarisation by the tetragonal route, against spontaneous ones inferred from Y-doped HfO2 films: 12% off on 3 values (mark 20%). This met our marks. That polarisation, against √3 times the remanent one of (111) HfO2 films with Ce, Y or Zr: 2.1 times as large on 5 values (mark 20%); the changes are 46% off; 2 of 2 go the right way. This missed our marks. A remanent value counts only the part of a film that is polar and switches."], "members": [{"member": "Hf0.5Zr0.5O2", "r²SCAN+rVV10": 73.3, "r²SCAN": 74.7, "PBEsol": 73.0, "LDA": 74.0}, {"member": "HfO2", "r²SCAN+rVV10": 73.2, "r²SCAN": 73.7, "PBEsol": 73.1, "LDA": 74.1}, {"member": "ZrO2", "r²SCAN+rVV10": 70.5, "r²SCAN": 70.8, "PBEsol": 70.7, "LDA": 72.5}], "agreement": {"margin": 0.3, "all methods": {"on_each_member's_sign": {"agree": 3, "disagree": 0}, "on_each_pair's_order": {"agree": 2, "disagree": 0, "too_close_to_tell": 1}}, "r²SCAN against r²SCAN+rVV10": {"on_each_member's_sign": {"agree": 3, "disagree": 0}, "on_each_pair's_order": {"agree": 2, "disagree": 0, "too_close_to_tell": 1}, "mean_difference": 0.733, "mean_absolute_difference_as_percent_of_the_mean_size": 1.0, "mean_absolute_difference_in_changes_between_members_as_percent_of_their_mean_size": 39.3}, "PBEsol against r²SCAN+rVV10": {"on_each_member's_sign": {"agree": 3, "disagree": 0}, "on_each_pair's_order": {"agree": 2, "disagree": 0, "too_close_to_tell": 1}, "mean_difference": -0.0667, "mean_absolute_difference_as_percent_of_the_mean_size": 0.3, "mean_absolute_difference_in_changes_between_members_as_percent_of_their_mean_size": 17.9}, "LDA against r²SCAN+rVV10": {"on_each_member's_sign": {"agree": 3, "disagree": 0}, "on_each_pair's_order": {"agree": 2, "disagree": 0, "too_close_to_tell": 1}, "mean_difference": 1.2, "mean_absolute_difference_as_percent_of_the_mean_size": 1.7, "mean_absolute_difference_in_changes_between_members_as_percent_of_their_mean_size": 46.4}}}]}